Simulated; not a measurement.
{"property": "hyperfine couplings of a paramagnetic defect, as ESR and ENDOR would see them", "host": "wurtzite AlN", "formula": "AlN", "defect": "B on a site of Al next to S on a site of N", "symbol": "B_Al–S_N", "charge": 0, "spin_S": "1/2", "method": "Every coupling is calculated by DFT, and not measured, in the plane-wave PAW program VASP 6.6.1 (a patched build), with the tensors as in Szász, Hornos, Marsman and Gali (Phys. Rev. B 88, 075202). Each is under its method's name: the screened hybrid HSE06; DD-PBE0, an unscreened hybrid with a share of 1/ε∞ = 0.236 of exact exchange (with ε∞ from r²SCAN in our DFT code); the meta-GGA r²SCAN; or the GGA PBEsol. With less exact exchange a trapped carrier tends to spread further. The cell has 160 sites, on r²SCAN's lattice from our DFT code, with the Γ point alone, a cutoff of 400 eV and the PAW files Al_GW, B, N and S_GW. The starting structure and the spin came from an earlier search over sites, shapes and spins, in r²SCAN and HSE06 in our DFT code. HSE06 relaxed it at that spin, aiming at forces under 0.05 eV/Å. Each method was then made self-consistent at that one structure and spin, from HSE06's orbitals. To show the one k-point's error, which is probably smaller in the hybrids, PBEsol was also run on a 2×2×2 Monkhorst–Pack mesh. The contact term includes VASP's perturbative term for the core's polarisation at B and N, which VASP finds with a GGA's potential in every method. It leaves out the frozen core's polarisation at Al and S. The calculation is scalar-relativistic, with no spin–orbit coupling, and so has no g shift and no orbital term. It has no vibrations either. Nuclear spins, moments and abundances are from EasySpin's table, after Stone (IAEA INDC(NDS)-0658 and 0650).", "lab_check": "For nuclei other than transition-metal guests' own, the method passed its check against 73 measured couplings of 45 centres: HSE06's median error in a coupling's size was 7%, with 65 within 30%. DD-PBE0's was 7%, r²SCAN's 10% and PBEsol's 19%. HSE06's median error in 16 measured quadrupole couplings' sizes was 8%, and 58 of 71 centres had the point group of their source's model. Signs weren't checked, and many of the measured values were read from abstracts or from others' tables. Another 8 measured centres have no finished calculation.", "known_error": "In tests in HSE06 on a few centres, the largest coupling of the atom with the most spin changed by up to 7% in a cell twice as large (5 centres, in SiC, AlN, Si₃N₄ and HfO₂), by up to 3% with a higher cutoff and finer grids (9 centres), and by under 1% when relaxed further (10). In the first two of those tests, weaker couplings changed by up to 11% and 6%. All of those were at the Γ point. For five more centres in smaller cells of InGaZnO₄, In₂O₃ and ZnO, three of them at a mean-value point, the higher cutoff and finer grids changed none by over 4%. In narrower gaps the spin reaches further, and the errors are larger: for Se⁺ in Si, in PBEsol, 512 sites on a mesh changed the nearest Si's coupling by about 20%, and a weaker one by over a factor of two. Each PAW file was tested on a few small radicals or free ions, against all-electron X2C in PySCF in the same functional, with the coupling's operator by our own code. Each isotope below has VASP's error in a for the worst test with s-like spin, and for the worst with pure p or d spin, whose a comes from polarisation alone, where there was such a test. Those errors are percentages of the all-electron HSE06 value, and a positive one lies on the side away from zero. With p or d spin, much of r²SCAN's and PBEsol's difference from HSE06 in a is this error in the core's treatment, so b and the atoms' spins compare the functionals more fairly. The field gradients weren't tested in that way. Quadrupole couplings of B, Zn, Ga, Ge and In may be somewhat off. Searching 61 defects again, with three times the random moves, found a lower state at 7 of their 183 stable charges (4%).", "definitions": "Couplings are for H = S·A·I, with the state's whole spin S, and include the sign of the isotope's magnetic moment. The isotropic part a is the contact term. The axial part b is half of the dipolar principal value of largest size, so an axial tensor has a + 2b along its axis and a − b across it. At g = 2, 28.0 MHz splits a line by 1 mT. Vzz is the electric field gradient's principal value of largest size, and η is |Vxx − Vyy|/|Vzz|. In the methods other than HSE06, b and Vzz are from the principal values whose axes lie nearest to HSE06's. An atom's spin is the net spin, in electrons, of all the space that is nearer to it than to any other atom, so a vacancy's is shared among its neighbours. The parts by angular momentum are those within its PAW sphere, which misses much of a diffuse orbital and can take in some of a neighbour's. Places are in Å from the defect's middle. They and the axes are in the Cartesian frame of the primitive cell below. A small v is a vacancy.", "notes": ["In the search this charge was never the lowest, at any Fermi level in the gap, so it would be seen only out of equilibrium, as after light or irradiation.", "The quadrupole coupling of Al may be somewhat too small, through its PAW file."], "structure_in_HSE06": {"in_words": "One B lies 0.75 Å from a 4-fold site of Al, with 3 N at 1.60 to 1.61 Å. One S lies on a 4-fold site of N, with 3 Al at 2.18 to 2.21 Å and 1 B at 2.52 Å. Those two atoms are 2.52 Å apart.", "atoms_as_element_x_y_z_spin": ["B 1.03 0.59 0.41 0.47", "S -1.03 -0.59 -0.41 0.02", "N 1.88 -0.53 -0.36 0.04", "N 0.49 1.89 -0.35 0.04", "N 0.53 0.30 1.91 0.02", "Al -2.90 0.34 0.23 0.00", "Al -1.15 -2.67 0.23 0.00", "Al -1.15 -0.66 -2.62 0.00", "Al 3.48 0.32 0.21 0.06", "Al 2.03 2.87 0.20 0.06"]}, "spin_on_all_atoms_by_element": {"HSE06": {"Al": 0.27, "B": 0.47, "N": 0.24, "S": 0.01}, "DD-PBE0": {"Al": 0.28, "B": 0.47, "N": 0.24, "S": 0.01}, "r²SCAN": {"Al": 0.27, "B": 0.48, "N": 0.24, "S": 0.01}, "PBEsol": {"Al": 0.3, "B": 0.41, "N": 0.27, "S": 0.02}, "PBEsol on the mesh": {"Al": 0.29, "B": 0.43, "N": 0.26, "S": 0.02}}, "isotopes": {"¹¹B": {"I": "3/2", "γ/2π_MHz/T": 13.663, "Q_barn": 0.04059, "natural_abundance_percent": 80.1, "tests_on_radicals": {"with s-like spin": {"all_electron_a_in_HSE06_MHz": 375, "VASP's_error_percent": {"HSE06": 1, "r²SCAN": 2, "PBEsol": 4}}, "with pure p spin": {"all_electron_a_in_HSE06_MHz": -22.0, "VASP's_error_percent": {"HSE06": 99, "r²SCAN": -81, "PBEsol": 5}}, "VASP's_error_in_b_in_HSE06_percent": 2}}, "³³S": {"I": "3/2", "γ/2π_MHz/T": 3.272, "Q_barn": -0.0678, "natural_abundance_percent": 0.76, "tests_on_radicals": {"with s-like spin": {"all_electron_a_in_HSE06_MHz": 230, "VASP's_error_percent": {"HSE06": 1, "r²SCAN": -3, "PBEsol": 3}}, "with pure p spin": {"all_electron_a_in_HSE06_MHz": 34.3, "VASP's_error_percent": {"HSE06": -1, "r²SCAN": -18, "PBEsol": 18}}, "VASP's_error_in_b_in_HSE06_percent": 0}}, "²⁷Al": {"I": "5/2", "γ/2π_MHz/T": 11.103, "Q_barn": 0.1466, "natural_abundance_percent": 100.0, "tests_on_radicals": {"with s-like spin": {"all_electron_a_in_HSE06_MHz": 640, "VASP's_error_percent": {"HSE06": -1, "r²SCAN": -5, "PBEsol": 0}}, "with pure p spin": {"all_electron_a_in_HSE06_MHz": -118, "VASP's_error_percent": {"HSE06": 4, "r²SCAN": 11, "PBEsol": -4}}, "VASP's_error_in_b_in_HSE06_percent": 0}}, "¹⁴N": {"I": "1", "γ/2π_MHz/T": 3.078, "Q_barn": 0.02044, "natural_abundance_percent": 99.632, "tests_on_radicals": {"with s-like spin": {"all_electron_a_in_HSE06_MHz": 127, "VASP's_error_percent": {"HSE06": 2, "r²SCAN": 13, "PBEsol": 5}}, "with pure p spin": {"all_electron_a_in_HSE06_MHz": 26.2, "VASP's_error_percent": {"HSE06": 6, "r²SCAN": 67, "PBEsol": 22}}, "VASP's_error_in_b_in_HSE06_percent": 3}}}, "about_the_shells": "No symmetry was imposed on the runs. The approximate point group has those of the crystal's operations that keep the nearby atoms within 0.07 Å (0.2 Å in a flexible network, if its bonds match), and the main spins and their couplings within 15%, in HSE06 or on a mesh if one was run. Spins and tensors are averaged over it, since the supercell and its k-point often have less symmetry than the defect. Where they split like nuclei by more than that, the group found is too low. A shell is the nuclei of one element that lie about as far from the defect's middle and whose principal values match within about 5% of the largest, by symmetry or by chance. Its values are their mean, and its place, neighbours and axis are those of one of them. Only the defect's own atoms, those with the most spin and the most strongly coupled are given, and none that lies nearly as close to the defect's image in the next cell. The values are for one frozen structure, whose spin can be gathered on fewer atoms than ESR finds. A real centre that hops or tunnels between like distortions shows their average, and one on another of the host's sites may differ.", "approximate_point_group": "Cs", "shells": [{"nucleus": "¹¹B", "count": 1, "role": "the defect's own and the one with the most spin in HSE06", "place_Å": "1.03 0.59 0.41", "neighbours": "3 N at 1.60 to 1.61 Å", "spin_on_each_atom": {"HSE06": 0.472, "DD-PBE0": 0.472, "r²SCAN": 0.477, "PBEsol": 0.414, "PBEsol on the mesh": 0.432}, "spin_in_its_sphere_in_HSE06": {"s": 0.028, "p": 0.239}, "isotropic_a_MHz": {"HSE06": 89.5, "DD-PBE0": 88.7, "r²SCAN": 124, "PBEsol": 72.1, "PBEsol on the mesh": 71.2}, "core's_part_of_a_in_HSE06_MHz": -45.9, "axial_b_MHz": {"HSE06": 33.3, "DD-PBE0": 33.3, "r²SCAN": 34.4, "PBEsol": 29.3, "PBEsol on the mesh": 30.8}, "principal_values_in_HSE06_MHz": [156, 56.2, 56.2], "axis_of_b_in_HSE06": "0.82 0.47 0.31", "quadrupole_coupling_eQVzz/h_MHz": {"HSE06": 0.12, "DD-PBE0": 0.12, "r²SCAN": -0.01, "PBEsol": 0.27, "PBEsol on the mesh": 0.1}}, {"nucleus": "³³S", "count": 1, "role": "the defect's own", "place_Å": "-1.03 -0.59 -0.41", "from_the_nearest_atom_with_the_most_spin_Å": 2.52, "neighbours": "3 Al at 2.18 to 2.21 Å", "spin_on_each_atom": {"HSE06": 0.015, "DD-PBE0": 0.015, "r²SCAN": 0.014, "PBEsol": 0.017, "PBEsol on the mesh": 0.018}, "spin_in_its_sphere_in_HSE06": {"p": -0.001, "d": 0.004}, "isotropic_a_MHz": {"HSE06": 0.74, "DD-PBE0": 0.7, "r²SCAN": 1.37, "PBEsol": -0.54, "PBEsol on the mesh": 0.37}, "axial_b_MHz": {"HSE06": 0.23, "DD-PBE0": 0.23, "r²SCAN": 0.17, "PBEsol": 0.34, "PBEsol on the mesh": 0.32}, "principal_values_in_HSE06_MHz": [1.19, 0.61, 0.41], "axis_of_b_in_HSE06": "0.54 0.31 0.78", "quadrupole_coupling_eQVzz/h_MHz": {"HSE06": 6.54, "DD-PBE0": 6.56, "r²SCAN": 6.36, "PBEsol": 5.94, "PBEsol on the mesh": 5.82}, "η_in_HSE06": 0.24}, {"nucleus": "²⁷Al", "count": 1, "place_Å": "-1.08 -0.63 2.53", "from_the_nearest_atom_with_the_most_spin_Å": 3.24, "neighbours": "4 N at 1.90 to 1.97 Å", "spin_on_each_atom": {"HSE06": 0.025, "DD-PBE0": 0.026, "r²SCAN": 0.026, "PBEsol": 0.028, "PBEsol on the mesh": 0.025}, "spin_in_its_sphere_in_HSE06": {"s": 0.01, "p": 0.008}, "isotropic_a_MHz": {"HSE06": 93.8, "DD-PBE0": 94.0, "r²SCAN": 97.4, "PBEsol": 108, "PBEsol on the mesh": 93.1}, "axial_b_MHz": {"HSE06": 3.28, "DD-PBE0": 3.29, "r²SCAN": 3.27, "PBEsol": 2.94, "PBEsol on the mesh": 3.18}, "principal_values_in_HSE06_MHz": [100, 90.6, 90.4], "axis_of_b_in_HSE06": "0.79 0.46 -0.40", "quadrupole_coupling_eQVzz/h_MHz": {"HSE06": 3.17, "DD-PBE0": 3.17, "r²SCAN": 3.13, "PBEsol": 2.91, "PBEsol on the mesh": 2.95}, "η_in_HSE06": 0.61}, {"nucleus": "²⁷Al", "count": 2, "place_Å": "1.92 -2.38 0.17", "from_the_nearest_atom_with_the_most_spin_Å": 3.12, "neighbours": "4 N at 1.90 to 1.93 Å", "spin_on_each_atom": {"HSE06": 0.016, "DD-PBE0": 0.016, "r²SCAN": 0.016, "PBEsol": 0.017, "PBEsol on the mesh": 0.017}, "spin_in_its_sphere_in_HSE06": {"s": 0.003, "p": 0.004, "d": 0.002}, "isotropic_a_MHz": {"HSE06": 25.9, "DD-PBE0": 26.0, "r²SCAN": 27.7, "PBEsol": 30.1, "PBEsol on the mesh": 25.7}, "axial_b_MHz": {"HSE06": 1.69, "DD-PBE0": 1.69, "r²SCAN": 1.76, "PBEsol": 1.66, "PBEsol on the mesh": 1.65}, "principal_values_in_HSE06_MHz": [29.3, 24.5, 23.9], "axis_of_b_in_HSE06": "0.30 -0.62 0.73", "quadrupole_coupling_eQVzz/h_MHz": {"HSE06": -1.51, "DD-PBE0": -1.51, "r²SCAN": -1.46, "PBEsol": -1.51, "PBEsol on the mesh": -1.51}, "η_in_HSE06": 0.98}, {"nucleus": "²⁷Al", "count": 2, "place_Å": "1.98 4.74 2.65", "from_the_nearest_atom_with_the_most_spin_Å": 4.81, "neighbours": "4 N at 1.86 to 1.90 Å", "spin_on_each_atom": {"HSE06": 0.005, "DD-PBE0": 0.005, "r²SCAN": 0.006, "PBEsol": 0.006, "PBEsol on the mesh": 0.005}, "spin_in_its_sphere_in_HSE06": {"s": 0.003, "p": 0.002}, "isotropic_a_MHz": {"PBEsol": 25.4, "PBEsol on the mesh": 17.0}, "axial_b_MHz": {"HSE06": 0.83, "DD-PBE0": 0.83, "r²SCAN": 0.86, "PBEsol": 0.73, "PBEsol on the mesh": 0.83}, "principal_values_in_HSE06_MHz": [21.8, 19.4, 19.3], "axis_of_b_in_HSE06": "-0.03 0.99 0.12", "quadrupole_coupling_eQVzz/h_MHz": {"HSE06": 2.28, "DD-PBE0": 2.28, "r²SCAN": 2.23, "PBEsol": 2.15, "PBEsol on the mesh": 2.16}, "η_in_HSE06": 0.78}, {"nucleus": "¹⁴N", "count": 2, "place_Å": "1.88 -0.53 -0.36", "from_the_nearest_atom_with_the_most_spin_Å": 1.6, "neighbours": "1 B at 1.60 Å and 3 Al at 1.90 to 1.93 Å", "spin_on_each_atom": {"HSE06": 0.042, "DD-PBE0": 0.042, "r²SCAN": 0.04, "PBEsol": 0.042, "PBEsol on the mesh": 0.043}, "spin_in_its_sphere_in_HSE06": {"s": 0.005, "p": 0.009}, "isotropic_a_MHz": {"HSE06": 15.6, "DD-PBE0": 15.5, "r²SCAN": 18.5, "PBEsol": 15.5, "PBEsol on the mesh": 13.0}, "core's_part_of_a_in_HSE06_MHz": -0.5, "axial_b_MHz": {"HSE06": 1.64, "DD-PBE0": 1.64, "r²SCAN": 1.69, "PBEsol": 1.52, "PBEsol on the mesh": 1.59}, "principal_values_in_HSE06_MHz": [18.9, 14.1, 13.8], "axis_of_b_in_HSE06": "0.51 0.69 0.51", "quadrupole_coupling_eQVzz/h_MHz": {"HSE06": 1.58, "DD-PBE0": 1.58, "r²SCAN": 1.6, "PBEsol": 1.53, "PBEsol on the mesh": 1.49}, "η_in_HSE06": 0.18}, {"nucleus": "²⁷Al", "count": 2, "place_Å": "1.93 -0.62 -2.28", "from_the_nearest_atom_with_the_most_spin_Å": 3.09, "neighbours": "4 N at 1.87 to 1.93 Å", "spin_on_each_atom": {"HSE06": 0.013, "DD-PBE0": 0.013, "r²SCAN": 0.014, "PBEsol": 0.015, "PBEsol on the mesh": 0.015}, "spin_in_its_sphere_in_HSE06": {"s": 0.002, "p": 0.002, "d": 0.002}, "isotropic_a_MHz": {"HSE06": 16.3, "DD-PBE0": 16.4, "r²SCAN": 17.7, "PBEsol": 20.0, "PBEsol on the mesh": 16.9}, "axial_b_MHz": {"HSE06": 1.25, "DD-PBE0": 1.25, "r²SCAN": 1.3, "PBEsol": 1.21, "PBEsol on the mesh": 1.22}, "principal_values_in_HSE06_MHz": [18.8, 15.3, 14.8], "axis_of_b_in_HSE06": "-0.36 -0.44 0.82", "quadrupole_coupling_eQVzz/h_MHz": {"HSE06": 1.61, "DD-PBE0": 1.62, "r²SCAN": 1.61, "PBEsol": 1.78, "PBEsol on the mesh": 1.69}, "η_in_HSE06": 0.94}, {"nucleus": "²⁷Al", "count": 2, "place_Å": "2.03 2.87 0.20", "from_the_nearest_atom_with_the_most_spin_Å": 2.49, "neighbours": "4 N at 1.88 to 1.92 Å", "spin_on_each_atom": {"HSE06": 0.064, "DD-PBE0": 0.064, "r²SCAN": 0.06, "PBEsol": 0.06, "PBEsol on the mesh": 0.062}, "spin_in_its_sphere_in_HSE06": {"s": -0.001, "p": 0.009, "d": 0.013}, "isotropic_a_MHz": {"HSE06": -10.1, "DD-PBE0": -9.51, "r²SCAN": -11.4, "PBEsol": -1.72, "PBEsol on the mesh": -0.42}, "axial_b_MHz": {"HSE06": 5.44, "DD-PBE0": 5.45, "r²SCAN": 5.2, "PBEsol": 5.17, "PBEsol on the mesh": 5.34}, "principal_values_in_HSE06_MHz": [-15.7, -15.4, 0.77], "axis_of_b_in_HSE06": "-0.18 0.89 -0.42", "quadrupole_coupling_eQVzz/h_MHz": {"HSE06": -1.87, "DD-PBE0": -1.87, "r²SCAN": -1.83, "PBEsol": -1.77, "PBEsol on the mesh": -1.76}, "η_in_HSE06": 0.57}], "agreement_between_methods": {"about": "Each is against HSE06. The overlap is 1 − Σ|s − s′|/Σ(|s| + |s′|) over all atoms, and is 1 where their spins are the same. The counts and the mean are over the shells above that have a principal value of 5 MHz or more in HSE06, and the mean is of the changes' sizes, in the principal value whose axis lies nearest to that of HSE06's largest. DD-PBE0 has nearly HSE06's share of exact exchange in this host, so their agreement is little test.", "DD-PBE0": {"overlap_of_the_atoms'_spins": 1.0, "shells_with_the_same_sign_of_a": "7 of 7", "same_strongest_shell": true, "mean_change_in_the_largest_principal_value_percent": 1}, "r²SCAN": {"overlap_of_the_atoms'_spins": 0.98, "shells_with_the_same_sign_of_a": "7 of 7", "same_strongest_shell": true, "mean_change_in_the_largest_principal_value_percent": 10}, "PBEsol": {"overlap_of_the_atoms'_spins": 0.93, "shells_with_the_same_sign_of_a": "7 of 7", "same_strongest_shell": true, "mean_change_in_the_largest_principal_value_percent": 20}}, "host_crystal": {"space_group": "P6_3mc", "primitive_cell_Å": ["3.1071 0.0000 0.0000", "-1.5536 2.6908 0.0000", "0.0000 0.0000 4.9789"], "supercell_matrix": [[-4, 0, 0], [1, -2, 2], [2, 5, 0]], "nearest_image_Å": 12.4}, "run_times": ["a rough start in PBEsol or PBEsol+U, an HSE06 relaxation, and the couplings in HSE06 and then in the three other methods, and in PBEsol on a mesh, in VASP (160 atoms): 2,631 s on 16 vCPUs (Intel Xeon)."]}